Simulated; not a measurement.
{"material": "amorphous Sn₅₉In₄₁ oxide", "family": "amorphous oxide semiconductors", "design": {"base": "Sn", "second": "In", "second_percent": 41, "third": null, "third_percent": 0, "fourth": null, "fourth_percent": 0}, "nominal_atomic_percent": {"In": 14.67, "O": 64.22, "Sn": 21.11}, "method": "One cell of this glass, which learned potentials quenched from the melt and DFT then relaxed. One cell's values scatter about the glass's. Springs kept the hot anions from pairing. So fast a quench leaves more disorder than a real glass has, and the composition may really crystallise or unmix. VASP then calculated the cells in r²SCAN+rVV10 at one k-point, without spin. A cell counts as relaxed if no force is over 0.15 eV/Å. A learned potential proposes how the ions follow a strain or a field, and directions in which it slides are pinned. That can leave one cell's modulus a fifth too high. The moduli are Voigt's averages, an upper bound. Neighbours are counted within 1.32 times the cation's usual distance to its three nearest anions, and their means are over the cations. The mean bond length averages each kind of bond's median. The formation energy is from the elements' crystals and molecules, whose runs had their own cutoff and k-meshes, with no correction. The electrons' responses are plain r²SCAN's. The spectrum is of independent electrons on a finer mesh, with the empty bands raised by HSE06's shift. Tauc's line is fitted where α is 30,000 to 200,000 per cm, and no gap is given where it ends well below the cells' lowest transitions. The index is at 633 nm, from ε∞ in a finite field, with that spectrum's dispersion.", "check_against_measurements": {"summary": "Against measurements on dense films and bulk glasses of oxides and oxynitrides, this method's mean error, and its root-mean-square error in a change, were: density 1% low and 5% (45 cases); Young's modulus 18% low and 21% (29 cases); index 1% high and 3% (34 cases); dielectric constant κ 3% low and 37% (76 cases); Tauc gap 13% low and 23% (31 cases, and 1 with no value). Over amorphous materials of all sorts, they were 1% high and 2% for 50 bond lengths, and 1% high and 13% for 53 coordination numbers. No formation energy or thermal conductivity was compared.", "properties": {"density": {"bar": "met", "least_change_taken_as_resolved": "12%"}, "Young's modulus": {"bar": "missed, with an error in a change of 21% (23% among films), against a bar of 11% and 64% for predicting no change", "least_change_taken_as_resolved": "26%"}, "refractive index": {"bar": "missed, with an error in a change of 4.1% among films, against a bar of 3.5% and 19% for predicting no change", "least_change_taken_as_resolved": "7%"}, "dielectric constant κ": {"bar": "missed, with an error in a change of 37% (45% among films), against a bar of 15% and 90% for predicting no change", "least_change_taken_as_resolved": "57%"}, "mean bond length": {"bar": "missed, with an error in a change of 2.7% among films, against a bar of 2% and 22% for predicting no change", "least_change_taken_as_resolved": "4%"}, "mean coordination number": {"bar": "missed, with an error in a change of 13% (15% among films), against a bar of 10% and 69% for predicting no change", "least_change_taken_as_resolved": "17%"}}}, "atoms_in_the_cell": {"In": 16, "O": 66, "Sn": 21}, "density_g_per_cm3": 6.771, "youngs_modulus_gpa": 141.72, "mean_coordination": 5.919, "mean_bond_length_angstrom": 2.112, "formation_energy_ev_per_atom": -1.774, "bulk_modulus_gpa": 121.161, "shear_modulus_gpa": 54.297, "failures": [], "structure_from_the_learned_potential": {"cubic_cell_side_angstrom": 10.991, "positions_angstrom": {"In": [[1.985, 9.268, 1.907], [10.024, 9.095, 8.082], [7.265, 7.458, 8.72], [8.313, 4.186, 3.809], [6.945, 9.576, 5.905], [4.561, 10.912, 10.523], [2.056, 8.787, 9.534], [4.38, 5.662, 9.563], [2.733, 2.111, 2.126], [8.814, 4.061, 8.98], [7.776, 5.503, 0.792], [3.146, 4.067, 4.613], [7.421, 0.755, 8.314], [8.257, 9.613, 0.268], [1.797, 3.632, 9.365], [6.514, 2.09, 5.514]], "O": [[7.836, 9.796, 2.396], [8.017, 0.406, 6.142], [8.981, 4.067, 1.911], [9.74, 5.237, 10.635], [8.072, 5.678, 7.924], [10.891, 3.776, 8.404], [8.859, 10.532, 9.257], [6.378, 6.675, 10.491], [4.197, 6.276, 4.94], [4.942, 1.087, 6.582], [4.176, 7.879, 9.477], [6.536, 8.017, 4.636], [6.865, 2.68, 7.486], [8.76, 7.557, 1.215], [1.25, 1.607, 9.643], [8.955, 2.018, 9.083], [7.406, 5.269, 5.407], [0.402, 1.72, 6.625], [1.679, 4.261, 0.444], [5.628, 8.139, 2.304], [0.473, 8.653, 3.231], [1.782, 4.61, 6.19], [7.125, 3.973, 10.521], [6.192, 9.529, 10.772], [7.186, 5.856, 2.737], [1.003, 8.308, 0.269], [10.063, 10.661, 0.674], [2.883, 2.487, 7.816], [4.293, 3.524, 9.966], [9.318, 2.846, 5.531], [4.373, 1.477, 0.953], [4.682, 9.364, 5.732], [9.248, 7.489, 4.289], [5.202, 4.794, 7.937], [3.673, 3.995, 2.508], [2.399, 5.546, 8.788], [3.5, 9.391, 0.468], [10.543, 5.81, 7.001], [5.949, 0.156, 4.233], [1.664, 5.305, 3.584], [7.099, 1.226, 0.874], [3.24, 1.873, 4.166], [5.708, 7.293, 7.279], [2.591, 8.167, 7.457], [0.211, 6.118, 1.688], [9.134, 1.043, 3.4], [10.369, 2.194, 0.543], [1.649, 0.344, 1.599], [3.961, 6.211, 0.515], [6.921, 2.62, 3.593], [6.33, 9.771, 7.954], [0.396, 7.543, 8.814], [4.939, 3.703, 5.68], [10.092, 5.118, 4.643], [0.571, 10.367, 8.826], [10.467, 9.996, 6.174], [5.66, 1.355, 9.414], [0.695, 2.767, 2.668], [0.429, 0.286, 4.096], [3.0, 7.451, 2.614], [3.374, 10.451, 8.769], [3.062, 9.711, 3.851], [9.0, 8.091, 9.78], [1.0, 7.529, 5.491], [8.424, 8.208, 6.951], [2.309, 10.698, 6.19]], "Sn": [[10.352, 0.882, 9.995], [4.851, 2.776, 7.92], [7.237, 0.735, 2.767], [8.907, 6.426, 6.075], [1.808, 0.755, 7.849], [5.611, 5.591, 6.173], [1.453, 6.485, 7.263], [3.945, 0.235, 5.028], [5.012, 7.977, 0.419], [4.459, 8.899, 7.7], [9.935, 0.875, 5.404], [2.622, 5.578, 1.831], [0.168, 6.676, 3.749], [10.932, 3.79, 6.376], [10.791, 0.932, 2.192], [1.076, 9.536, 4.989], [10.819, 4.031, 1.265], [7.667, 7.808, 2.978], [10.444, 7.128, 10.886], [5.816, 2.606, 0.073], [4.447, 8.032, 3.979]]}}, "structure_relaxed_by_dft": {"cubic_cell_side_angstrom": 10.972, "positions_angstrom": {"In": [[1.972, 9.26, 1.903], [10.004, 9.075, 8.065], [7.241, 7.466, 8.71], [8.291, 4.182, 3.796], [6.932, 9.561, 5.887], [4.557, 10.89, 10.511], [2.056, 8.771, 9.52], [4.377, 5.656, 9.547], [2.726, 2.122, 2.12], [8.793, 4.048, 8.948], [7.754, 5.498, 0.785], [3.153, 4.067, 4.608], [7.414, 0.751, 8.299], [8.246, 9.601, 0.268], [1.797, 3.623, 9.345], [6.525, 2.115, 5.505]], "O": [[7.818, 9.768, 2.394], [8.003, 0.406, 6.127], [8.959, 4.079, 1.901], [9.731, 5.221, 10.602], [8.042, 5.678, 7.914], [10.872, 3.774, 8.376], [8.844, 10.506, 9.243], [6.362, 6.66, 10.477], [4.168, 6.278, 4.954], [4.952, 1.094, 6.568], [4.173, 7.874, 9.458], [6.523, 7.979, 4.64], [6.863, 2.693, 7.488], [8.757, 7.524, 1.22], [1.253, 1.603, 9.633], [8.957, 2.01, 9.045], [7.397, 5.254, 5.398], [0.403, 1.718, 6.605], [1.684, 4.228, 0.451], [5.609, 8.133, 2.309], [0.46, 8.639, 3.224], [1.793, 4.609, 6.193], [7.112, 3.958, 10.499], [6.185, 9.511, 10.766], [7.146, 5.839, 2.734], [0.993, 8.299, 0.27], [10.056, 10.631, 0.678], [2.886, 2.478, 7.796], [4.282, 3.516, 9.964], [9.286, 2.836, 5.527], [4.372, 1.465, 0.971], [4.671, 9.349, 5.719], [9.229, 7.466, 4.284], [5.131, 4.778, 7.898], [3.694, 3.996, 2.497], [2.382, 5.549, 8.798], [3.492, 9.376, 0.473], [10.522, 5.809, 6.98], [5.925, 0.138, 4.206], [1.668, 5.287, 3.588], [7.099, 1.214, 0.863], [3.213, 1.878, 4.166], [5.687, 7.277, 7.271], [2.591, 8.149, 7.438], [0.23, 6.101, 1.679], [9.113, 1.023, 3.396], [10.332, 2.186, 0.543], [1.653, 0.357, 1.584], [3.936, 6.21, 0.51], [6.905, 2.608, 3.564], [6.321, 9.753, 7.943], [0.392, 7.521, 8.799], [4.961, 3.702, 5.627], [10.086, 5.089, 4.621], [0.571, 10.344, 8.809], [10.45, 9.976, 6.162], [5.659, 1.354, 9.408], [0.68, 2.766, 2.678], [0.435, 0.287, 4.089], [2.984, 7.435, 2.617], [3.371, 10.444, 8.751], [3.055, 9.704, 3.836], [8.983, 8.07, 9.765], [1.013, 7.515, 5.481], [8.403, 8.206, 6.934], [2.315, 10.68, 6.181]], "Sn": [[10.338, 0.874, 9.977], [4.85, 2.759, 7.922], [7.218, 0.722, 2.757], [8.882, 6.423, 6.072], [1.809, 0.754, 7.836], [5.604, 5.582, 6.157], [1.453, 6.47, 7.256], [3.944, 0.247, 5.014], [4.997, 7.963, 0.425], [4.449, 8.894, 7.683], [9.915, 0.871, 5.39], [2.613, 5.564, 1.829], [0.171, 6.659, 3.746], [10.919, 3.787, 6.351], [10.775, 0.926, 2.19], [1.083, 9.519, 4.979], [10.797, 4.016, 1.259], [7.652, 7.786, 2.974], [10.424, 7.109, 10.864], [5.801, 2.602, 0.089], [4.428, 8.018, 3.977]]}}, "run_times": ["melt and quench on the learned potential PET-MAD-S 1.6, 4 runs (98 atoms): 6,487 to 17,999 s each on 4 vCPUs (AMD EPYC).", "r²SCAN+rVV10 relaxation in VASP, 6 runs (98 to 103 atoms): 447 to 5,241 s each on 16 vCPUs (AMD EPYC, Intel Xeon).", "r²SCAN response to a field in VASP, 4 runs (98 to 103 atoms): 2,115 to 4,206 s each on 16 vCPUs (AMD EPYC).", "r²SCAN+rVV10 force constants in VASP, 4 runs (98 to 103 atoms): 795 to 1,812 s each on 16 vCPUs (AMD EPYC, Intel Xeon).", "r²SCAN+rVV10 elastic constants in VASP, 6 runs (98 to 103 atoms): 1,400 to 2,869 s each on 16 vCPUs (AMD EPYC, Intel Xeon).", "HSE06 levels in VASP, 4 runs (98 to 103 atoms): 248 to 656 s each on 16 vCPUs (AMD EPYC, Intel Xeon).", "r²SCAN optical spectrum in VASP, 4 runs (98 to 103 atoms): 1,188 to 2,258 s each on 16 vCPUs (AMD EPYC, Intel Xeon).", "melt and quench on the learned potential PET-MAD-S 1.6, 2 runs (103 atoms): 4,149 to 4,386 s each on 16 vCPUs (AMD EPYC, Intel Xeon)."]}